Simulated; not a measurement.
{"formula": "SrBi2Ta2O9", "space_group": "Cmc2_1", "property": "surface energy and band edges", "of": {"face": "(3 1 1)", "terminations": ["O (out of Ta2O), with O at 0.18 Å, Sr2O at 0.83 Å and O at 1.28 Å beneath it as cut", "O, with O at 0.48 Å, half a plane of O at 0.96 Å, 2 Ta (out of Ta2O) at 1.09 Å and O at 1.19 Å beneath it as cut"]}, "method": {"name": "r²SCAN on a slab", "program": "dft"}, "notes": ["The cut isn't flat, but goes round some atoms.", "The slab's two sides differ, so its energy and stress are their means, and any pair of numbers is in the order of the terminations.", "The slab is bare and stoichiometric. A learned potential (PET-OMat) chose its cut.", "The values leave out spin–orbit coupling."], "caution": "Some of these results are doubtful; see the notes after them.", "values": {"mean_surface_energy_J_per_m2": null, "ionisation_energy_eV": null, "electron_affinity_eV": null}, "structure": {"cell": {"a": 25.135, "b": 5.552, "c": 5.558}, "sites": [["Sr", "4a", 0, 0.2479, 0], ["Bi", "8b", 0.1999, 0.2819, 0.0868], ["Ta", "8b", 0.0833, 0.2521, 0.497], ["O", "4a", 0, 0.2068, 0.4828], ["O", "8b", 0.0675, 0.491, 0.7453], ["O", "8b", 0.0836, 0.0133, 0.2252], ["O", "8b", 0.1567, 0.3169, 0.4772], ["O", "8b", 0.2502, 0.0203, 0.2955]], "relaxed_in": "r²SCAN", "starting_structure": "a measured one from the Crystallography Open Database", "slab": {"atoms": 140, "thickness_A": 17.8, "surface_cell": {"a": 7.86, "b": 14.02, "gamma": 81.9}}}, "ground_state": {"method": "r²SCAN", "program": "dft", "energy_above_hull_meV_per_atom": 0, "magnetic_order": "none"}, "notes_on_the_results": {"notes": ["As cut, the slab has an electric field inside, from a polar cut or from charge that passes between its sides, and it wasn't relaxed. Another termination of this face needn't have one. Such a field tilts a slab's levels, and makes its energy depend on its thickness. So its figures are unreliable, and none is given as a value.", "The cut breaks 7.3 Bi–O (2.16 to 2.65 Å), 7.3 Sr–O (2.53 to 3.03 Å) and 3.7 Ta–O (2.01 to 2.04 Å) bonds per nm², for the two new faces together.", "The remaining notes are on the crystal's structure and ground state.", "Without spin–orbit coupling, a wide gap in r²SCAN of an oxide of Bi is typically within about 10% of the measured edge of absorption."], "on_the_method": {"known_error": "None applies, since it gives no value."}}, "run_times": {"this_property": ["The learned potential PET-OMat, first guess at the structure, which DFT may not use (28 atoms): 12 s on 4 vCPUs (AMD EPYC).", "The learned potential PET-OMat, screening and relaxations of candidate slabs, 5 runs: from 1.7 min (at most 128 atoms, 1 face) to 11 min (at most 128 atoms, 13 faces) on 16 vCPUs (AMD EPYC), summing to 24 min.", "r²SCAN relaxation in a fixed cell, 6 runs (cell with vacuum): from 48 s (28 atoms, 9 k-points, 8 steps) to 16 min (84 atoms, 6 k-points, 13 steps) on 16 vCPUs, summing to 48 min.", "r²SCAN single point, 7 runs (cell with vacuum): from 34 s (56 atoms, 16 k-points) to 9.6 min (140 atoms, 6 k-points) on 16 vCPUs, summing to 23 min.", "r²SCAN single point, 8 runs: from 40 s (28 atoms, 40 k-points) to 1.9 min (56 atoms, 3 k-points, cell with vacuum) on 4 vCPUs (Intel Xeon), summing to 8.8 min.", "r²SCAN single point with band energies, 3 runs (cell with vacuum): from 3.5 min (56 atoms, 16 k-points, bands at 28 k-points) to 10 min (84 atoms, 8 k-points, bands at 18 k-points) on 16 vCPUs, summing to 19 min.", "r²SCAN single point with band energies (28 atoms, 36 k-points, bands at 1 k-point): 37 s on 4 vCPUs (Intel Xeon).", "HSE06 single point, 4 runs: from 96 s (28 atoms, 36 k-points) to 47 min (56 atoms, 3 k-points, cell with vacuum) on 16 vCPUs, summing to 67 min.", "Together these used 49 vCPU-hours.", "These runs were for 5 cuts of its faces together."]}}